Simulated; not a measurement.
{"material": "amorphous SiO₂/largely crystalline HfO₂ with an oxide layer of 75% Na and 25% Li", "family": "dipole layers between amorphous silica and largely crystalline hafnia", "design": {"dopant": "Li", "codopant": "Na", "share": 75}, "added_cations_1e14_per_cm2": {"Li": 1.81, "Na": 5.44}, "method": "Learned potentials made this structure. NEP89 quenched the two films, and PET-MAD relaxed them, and then, with every mass set to 25 u, melted the middle of the stack at 5000 K, held it at 3200 K for 4.5 ps, cooled it to 1400 K in 9 ps and then to 100 K, and relaxed it. r²SCAN at 500 eV (PAW, Γ point, dipole correction) then relaxed it for up to 12 steps, towards 0.12 eV/Å. Atoms tagged 0 stayed where the potentials put them, and those tagged 2 moved as one body. The undoped stacks' and crystalline oxides' values were calculated beforehand in the DFT code, with the same PAW files. A threshold shift is the vacuum step of a blank, which is the same stack with a layer of HfO₂, less this stack's.", "check_against_measurements": "This method missed its check: for six elements, differences between mean shifts were 0.32 V off, where 0.25 was allowed and predicting no change gives 0.44. That supports a large change's direction, and not its size. The other quantities are unchecked. No measured shift was compared for Li. No measured shift was compared for Na.", "limits": "There is no silicon channel, gate metal or fixed charge, and the layer was put at the interface by hand. The potentials have no explicit long-range electrostatics. PET-MAD's energies favour large dipoles more than r²SCAN's do, so it probably exaggerates differences between layers. The slab's free faces can set its gap. The melt's height is fixed by an assumed volume for each oxide, which the added thickness mostly repeats.", "note": "This is one small glass. Its step scatters from glass to glass by 0.6 to 1.2 V, depending on the layer, so only the mean of many is a prediction. A state's shares are as the DFT code divides it among the atoms, and another division would give other shares.", "zero_of_the_shifts": "The blank only adds HfO₂ to HfO₂, which should shift nothing, yet its vacuum step lies 0.26 ± 0.05 V from that of the stack with no layer, for an unknown cause. So the zero of these shifts is unsure by about that much, and those from the blank were mostly more negative than the measured ones.", "threshold_shift_of_all_cells_V": {"mean": -1.454, "standard_error": 0.088, "cells": 125, "mean_from_the_stack_with_no_layer": -1.189}, "r2SCAN": {"vacuum_step_hafnia_less_silica_eV": -0.892, "slab_gap_eV": 3.855, "highest_filled_state_shares": {"O": 0.95, "Si": 0.0, "Hf": 0.05, "Na": 0.0, "Li": 0.0}, "lowest_empty_state_shares": {"O": 0.45, "Si": 0.0, "Hf": 0.54, "Na": 0.0, "Li": 0.0}, "threshold_shift_V": -0.668, "largest_force_left_eV_per_angstrom": 0.184, "dopants": {"Li": {"effective_coordination_number": 3.27, "oxygen_bond_angstrom": 1.881, "share_of_its_oxygens_on_Si": 0.43, "share_of_its_oxygens_on_Hf": 0.86}, "Na": {"effective_coordination_number": 4.61, "oxygen_bond_angstrom": 2.368, "share_of_its_oxygens_on_Si": 0.71, "share_of_its_oxygens_on_Hf": 0.58}}, "Si_O_Si_bridges": 40, "oxygens_on_one_Si": 17, "O_O_bonds": 0}, "structure_from_the_learned_potentials": {"cell_angstrom": [10.5, 10.5, 28.0], "elements": "O O Si O O O O Si Si O O Si O O O Si O O Si Si Si O O Si O O O Si O O Si Si O O O O O Si Si O O O Si Si O O Si O O Si O O O O O O O O O Si O Si Si O O O O Si Si O O Si O Hf O Hf O Hf Hf O O Hf Hf O O O O Hf O O O O O O O Hf O Hf O Hf O Hf O O Hf O O Hf O O O Hf O Hf O O O O O Hf O O O Hf O O O O Hf Hf O Hf Hf Hf O O O Hf O O O O O Hf Na O O Na Na Na Na Li O Na O Li", "tags": "011101000101001110010010000011001100010010101110111010100001101011110111112211121121222211222112111112122111222222221111121112121221121222211222111111111111", "positions_angstrom": [[2.293, 9.936, 7.364], [7.801, 2.135, 11.049], [5.599, 1.608, 16.922], [2.496, 5.952, 10.659], [10.026, 10.475, 7.569], [10.011, 2.767, 15.252], [7.614, 9.796, 6.26], [3.198, 8.731, 6.77], [0.568, 2.601, 8.837], [5.176, 3.871, 13.302], [9.346, 1.275, 5.472], [2.868, 0.525, 13.042], [1.461, 1.271, 8.845], [9.196, 4.045, 5.604], [5.321, 1.906, 11.503], [6.715, 6.778, 9.784], [4.074, 10.067, 12.683], [6.15, 9.936, 8.416], [1.002, 10.329, 8.264], [9.038, 2.444, 13.995], [3.392, 6.002, 7.646], [3.493, 7.612, 7.923], [8.066, 3.76, 13.81], [0.441, 7.893, 5.97], [5.853, 1.203, 6.454], [0.282, 7.858, 7.611], [1.754, 5.787, 7.713], [6.083, 5.442, 6.912], [7.11, 5.83, 10.952], [6.64, 10.42, 10.743], [0.398, 6.431, 8.422], [9.341, 2.633, 6.393], [5.525, 7.963, 10.316], [3.691, 3.803, 11.064], [2.081, 8.043, 5.698], [0.166, 2.857, 7.295], [4.703, 9.292, 6.288], [2.878, 4.526, 9.931], [6.062, 10.117, 6.8], [10.09, 9.16, 5.388], [7.193, 8.786, 13.956], [6.029, 2.026, 8.915], [6.538, 9.16, 9.752], [9.2, 10.286, 6.164], [0.862, 9.515, 9.715], [1.523, 3.777, 9.471], [0.598, 9.732, 11.421], [9.614, 5.577, 7.826], [9.685, 0.17, 11.153], [4.385, 2.98, 12.26], [9.881, 2.573, 9.907], [6.267, 6.156, 8.355], [3.952, 1.321, 16.938], [4.55, 5.86, 6.445], [2.33, 0.389, 14.574], [10.116, 6.56, 5.458], [7.469, 5.895, 6.138], [5.995, 3.833, 6.916], [8.076, 2.392, 7.373], [6.436, 1.533, 10.429], [1.663, 0.344, 11.953], [9.087, 5.544, 6.249], [9.37, 1.723, 11.192], [3.85, 4.76, 8.616], [1.256, 4.059, 16.941], [3.196, 2.164, 13.001], [7.742, 8.086, 9.499], [1.565, 5.573, 16.629], [6.465, 2.39, 7.398], [9.905, 2.496, 12.554], [0.135, 6.526, 9.999], [1.178, 6.702, 11.249], [7.716, 4.913, 16.356], [10.392, 2.657, 17.31], [4.604, 0.398, 20.602], [8.097, 1.66, 22.181], [3.147, 10.077, 18.772], [10.058, 8.211, 17.243], [4.189, 7.155, 15.513], [6.342, 2.811, 22.61], [9.598, 7.65, 15.125], [8.821, 9.539, 14.43], [9.843, 4.246, 21.079], [5.655, 1.958, 18.538], [4.604, 5.648, 20.597], [9.85, 0.37, 22.555], [1.093, 0.404, 20.598], [4.598, 6.908, 22.178], [8.8, 9.679, 16.478], [6.531, 0.355, 16.685], [9.852, 8.061, 22.608], [8.1, 8.376, 20.795], [4.601, 8.375, 20.79], [5.771, 2.872, 15.964], [3.241, 5.71, 16.596], [4.597, 1.66, 22.181], [6.228, 4.685, 18.93], [4.589, 8.635, 18.352], [4.01, 8.979, 16.424], [6.433, 4.313, 14.85], [1.102, 5.846, 15.107], [1.094, 1.661, 22.18], [2.952, 7.566, 14.07], [1.093, 3.128, 20.788], [1.096, 6.911, 22.175], [1.235, 1.225, 17.428], [8.574, 7.051, 17.88], [8.091, 5.218, 18.304], [6.353, 0.37, 22.553], [4.596, 3.122, 20.786], [2.846, 5.618, 22.54], [9.849, 9.498, 21.082], [8.092, 5.654, 20.598], [2.845, 4.241, 21.076], [8.094, 3.127, 20.79], [1.088, 5.651, 20.595], [8.315, 1.011, 14.042], [0.879, 6.643, 17.63], [6.327, 9.442, 18.985], [0.952, 7.658, 14.073], [5.41, 6.969, 17.378], [2.847, 8.058, 22.606], [3.249, 3.797, 18.916], [4.391, 5.487, 18.474], [9.716, 9.436, 18.855], [6.347, 5.618, 22.554], [3.36, 7.151, 18.933], [6.347, 8.06, 22.612], [2.38, 10.405, 16.453], [6.352, 9.494, 21.084], [8.104, 0.403, 20.6], [3.781, 1.713, 18.962], [8.014, 0.03, 18.205], [6.345, 4.245, 21.081], [8.709, 1.787, 17.9], [9.844, 2.812, 22.608], [2.847, 0.369, 22.549], [8.098, 6.908, 22.182], [2.846, 2.81, 22.606], [5.72, 6.218, 14.689], [9.692, 4.143, 18.784], [1.099, 8.378, 20.784], [9.843, 5.62, 22.55], [2.85, 9.494, 21.081], [8.877, 4.661, 11.433], [1.584, 8.229, 11.652], [1.168, 8.86, 16.023], [1.47, 3.784, 13.837], [6.424, 7.132, 12.697], [9.451, 5.309, 14.969], [7.285, 7.383, 16.026], [1.543, 6.938, 19.314], [10.378, 9.199, 13.013], [6.11, 0.172, 13.261], [0.51, 6.154, 12.61], [3.713, 8.634, 11.605]]}, "structure_after_r2SCAN": {"cell_angstrom": [10.5, 10.5, 28.0], "elements": "O O Si O O O O Si Si O O Si O O O Si O O Si Si Si O O Si O O O Si O O Si Si O O O O O Si Si O O O Si Si O O Si O O Si O O O O O O O O O Si O Si Si O O O O Si Si O O Si O Hf O Hf O Hf Hf O O Hf Hf O O O O Hf O O O O O O O Hf O Hf O Hf O Hf O O Hf O O Hf O O O Hf O Hf O O O O O Hf O O O Hf O O O O Hf Hf O Hf Hf Hf O O O Hf O O O O O Hf Na O O Na Na Na Na Li O Na O Li", "tags": "011101000101001110010010000011001100010010101110111010100001101011110111112211121121222211222112111112122111222222221111121112121221121222211222111111111111", "positions_angstrom": [[2.293, 9.936, 7.364], [7.788, 2.143, 11.022], [5.493, 1.501, 16.71], [2.569, 5.855, 10.689], [10.026, 10.475, 7.569], [9.964, 2.469, 15.224], [7.614, 9.796, 6.26], [3.198, 8.731, 6.77], [0.568, 2.601, 8.837], [5.166, 3.817, 13.099], [9.346, 1.275, 5.472], [2.739, 0.5, 13.089], [1.461, 1.271, 8.845], [9.196, 4.045, 5.604], [5.301, 1.706, 11.494], [6.881, 6.772, 9.717], [3.947, 9.996, 12.986], [6.15, 9.936, 8.416], [1.002, 10.329, 8.264], [9.032, 2.248, 13.916], [3.392, 6.002, 7.646], [3.493, 7.612, 7.923], [8.023, 3.522, 13.757], [0.441, 7.893, 5.97], [5.853, 1.203, 6.454], [0.282, 7.858, 7.611], [1.754, 5.787, 7.713], [6.083, 5.442, 6.912], [7.361, 5.802, 10.835], [6.769, 10.382, 10.7], [0.398, 6.431, 8.422], [9.341, 2.633, 6.393], [5.711, 7.901, 10.313], [3.688, 3.544, 10.888], [2.081, 8.043, 5.698], [0.166, 2.857, 7.295], [4.703, 9.292, 6.288], [2.885, 4.457, 9.897], [6.062, 10.117, 6.8], [10.09, 9.16, 5.388], [7.077, 8.624, 13.696], [6.029, 2.026, 8.915], [6.641, 9.128, 9.705], [9.2, 10.286, 6.164], [0.867, 9.463, 9.664], [1.493, 3.8, 9.433], [0.571, 9.688, 11.32], [9.614, 5.577, 7.826], [9.699, 0.173, 11.02], [4.359, 2.845, 12.152], [9.862, 2.611, 9.883], [6.267, 6.156, 8.355], [3.881, 1.102, 16.647], [4.55, 5.86, 6.445], [2.001, 0.52, 14.555], [10.116, 6.56, 5.458], [7.469, 5.895, 6.138], [5.995, 3.833, 6.916], [8.076, 2.392, 7.373], [6.456, 1.478, 10.407], [1.636, 0.272, 11.918], [9.087, 5.544, 6.249], [9.354, 1.714, 11.141], [3.85, 4.76, 8.616], [1.176, 3.888, 16.639], [3.191, 2.094, 12.983], [7.86, 8.095, 9.34], [1.502, 5.414, 16.385], [6.465, 2.39, 7.398], [9.93, 2.401, 12.518], [0.181, 6.52, 9.977], [1.244, 6.636, 11.197], [7.679, 4.765, 16.152], [10.383, 2.481, 17.264], [4.482, 0.184, 20.334], [7.974, 1.446, 21.913], [3.01, 9.823, 18.515], [9.946, 8.013, 17.006], [4.141, 6.971, 15.31], [6.22, 2.597, 22.342], [9.532, 7.47, 14.88], [8.712, 9.334, 14.176], [9.72, 4.031, 20.811], [5.453, 1.792, 18.318], [4.481, 5.433, 20.329], [9.727, 0.155, 22.287], [0.971, 0.189, 20.33], [4.476, 6.693, 21.91], [8.631, 9.42, 16.234], [6.501, 0.324, 16.412], [9.73, 7.846, 22.34], [7.977, 8.162, 20.527], [4.479, 8.16, 20.522], [5.58, 2.834, 15.817], [3.177, 5.502, 16.348], [4.475, 1.446, 21.913], [6.129, 4.482, 18.667], [4.479, 8.401, 18.14], [3.891, 8.796, 16.219], [6.388, 4.177, 14.676], [1.074, 5.746, 14.884], [0.972, 1.446, 21.912], [2.938, 7.424, 13.845], [0.971, 2.913, 20.52], [0.973, 6.696, 21.907], [1.442, 1.211, 17.493], [8.476, 6.869, 17.667], [7.992, 5.048, 18.085], [6.231, 0.155, 22.285], [4.474, 2.907, 20.518], [2.723, 5.404, 22.272], [9.727, 9.283, 20.814], [7.97, 5.439, 20.33], [2.722, 4.027, 20.808], [7.971, 2.912, 20.522], [0.966, 5.437, 20.327], [8.314, 0.814, 13.856], [0.792, 6.46, 17.386], [6.222, 9.239, 18.708], [0.894, 7.527, 13.898], [5.324, 6.778, 17.165], [2.724, 7.844, 22.338], [3.099, 3.608, 18.652], [4.291, 5.254, 18.223], [9.627, 9.244, 18.587], [6.225, 5.404, 22.286], [3.243, 6.91, 18.676], [6.224, 7.845, 22.344], [2.297, 10.214, 16.341], [6.23, 9.279, 20.816], [7.982, 0.188, 20.332], [3.533, 1.511, 18.664], [7.901, -0.18, 17.936], [6.223, 4.03, 20.813], [8.739, 1.53, 17.746], [9.722, 2.597, 22.34], [2.724, 0.154, 22.28], [7.976, 6.693, 21.914], [2.723, 2.595, 22.338], [5.692, 6.093, 14.5], [9.617, 3.965, 18.552], [0.976, 8.163, 20.516], [9.721, 5.405, 22.282], [2.727, 9.279, 20.813], [9.186, 4.702, 11.21], [1.631, 8.165, 11.592], [1.068, 8.735, 15.814], [1.72, 2.943, 14.546], [6.316, 6.932, 12.48], [9.463, 5.104, 14.71], [7.218, 7.236, 15.79], [1.434, 6.734, 19.076], [10.282, 9.043, 12.789], [6.035, 0.085, 13.21], [0.44, 6.068, 12.456], [3.444, 8.428, 12.247]]}, "run_times": ["melt and quench of 2 cells with the learned potential PET-MAD, 64 runs (156 atoms): 2,071 to 7,393 s each on 4 vCPUs (AMD EPYC, Intel Xeon).", "r²SCAN relaxation, 126 runs (156 atoms): 105 to 1,042 s each on 16 vCPUs (AMD EPYC, Intel Xeon).", "HSE06 single point, 4 runs (156 atoms): 309 to 415 s each on 16 vCPUs (AMD EPYC)."]}